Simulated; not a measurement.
{"formula": "BaBeUN3", "space_group": "P2_1/m", "property": "electric field gradients and quadrupole couplings", "method": {"name": "r²SCAN", "program": "dft", "known_error": "In our tests on 74 crystals, none a known magnet or with a U, 83 quadrupole couplings lay typically 10% from the measured ones, but small ones can be far off, and in four salts with nearly degenerate d orbitals Fe's Mössbauer splittings were mostly 1.6 to 3 times too large."}, "notes": ["The gradients are for atoms at rest. Vzz is the tensor's principal value of largest size. A coupling is the size of eQVzz/h, for the isotope's tabulated quadrupole moment Q (Stone, IAEA, INDC(NDS)-0833, 2021). A site's number counts its element's sites in the structure's order.", "Spin–orbit coupling is left out, which can move the gradients at and beside U. In our tests it moved some heavy elements' by next to nothing, and Bi's in Bi₂Se₃ by over half.", "The gradients are those of the magnetic state, whose order, uneven filling of the orbitals or slight distortion can give a site a gradient or an asymmetry that the structure's symmetry forbids. Where it makes a site's atoms differ, the largest is given. An NQR line leaves out the hyperfine field of that order, which would split it.", "The remaining notes are on the crystal's structure and ground state.", "A partly filled 5f shell has several states in r²SCAN, and a calculation can end in one that is up to 0.1 eV per atom above the lowest, with another gap and another ranking of the magnetic orders. In our tests against measurement, r²SCAN bound U₂N₃ too strongly, by 0.12 to 0.15 eV per atom, though it had UN's formation energy right.", "The ground state's moments on uranium are the spins alone, without the orbital moments that spin–orbit coupling brings. The real moments on uranium, and their order, may be quite different, or they may vanish.", "r²SCAN puts the filled 5f levels of uranium too high and the empty ones too low, so the real gap may be much wider than r²SCAN's.", "With spin–orbit coupling a gap in r²SCAN is usually too narrow, so it needn't be nearer the real one than the gap without.", "r²SCAN can choose the wrong magnetic order, or give one to a crystal that really has none."], "caution": "Some of these results are doubtful; see the notes after them.", "values": {"sites": {"Ba": {"Vzz_1e21_V_per_m2": -15.9, "asymmetry": 0.5, "isotope": "137Ba", "quadrupole_coupling_size_MHz": 90.9, "highest_NQR_line_MHz": 47.3}, "Be": {"Vzz_1e21_V_per_m2": -0.61, "asymmetry": 0.04, "isotope": "9Be", "quadrupole_coupling_size_MHz": 0.774, "highest_NQR_line_MHz": 0.387}, "U": {"Vzz_1e21_V_per_m2": null}, "N1": {"Vzz_1e21_V_per_m2": -2.64, "asymmetry": 0.84, "Vzz_axis": "at 30° to its shortest bond (to Be)", "isotope": "14N", "quadrupole_coupling_size_MHz": 1.31, "highest_NQR_line_MHz": 1.25}, "N2": {"Vzz_1e21_V_per_m2": 1.0, "asymmetry": 0.64, "Vzz_axis": "at 54° to its shortest bond (to Be)", "isotope": "14N", "quadrupole_coupling_size_MHz": 0.494, "highest_NQR_line_MHz": 0.45}, "N3": {"Vzz_1e21_V_per_m2": 1.35, "asymmetry": 0.38, "Vzz_axis": "at 55° to its shortest bond (to U)", "isotope": "14N", "quadrupole_coupling_size_MHz": 0.669, "highest_NQR_line_MHz": 0.566}}}, "structure": {"cell": {"a": 7.421, "b": 3.488, "c": 7.604, "beta": 107}, "sites": [["Ba", "2e", 0.2455, 0.25, 0.1996], ["Be", "2e", 0.6012, 0.25, 0.0664], ["U", "2e", 0.169, 0.25, 0.6745], ["N", "2e", 0.4659, 0.25, 0.8478], ["N", "2e", 0.8409, 0.25, 0.1371], ["N", "2e", 0.8551, 0.25, 0.5292]], "relaxed_in": "r²SCAN", "starting_structure": "a calculated one from the Alexandria database"}, "ground_state": {"method": "r²SCAN", "program": "dft", "energy_above_hull_meV_per_atom": 14, "magnetic_order": "antiferromagnetic"}, "notes_on_the_results": {"notes": ["In 10²¹ V/m², Vzz comes out as +70.3 (asymmetry 0.17) at U. That isn't given as a value, since the f shell may be partly filled, and this calculation can't be relied on for which of its orbitals are filled.", "By Löwdin's projections, N1's p orbital along the axis of Vzz holds 1.41 electrons, and the two across it 1.37 each on average; N2's p orbital along the axis of Vzz holds 1.35 electrons, and the two across it 1.36 each on average; N3's p orbital along the axis of Vzz holds 1.31 electrons, and the two across it 1.33 each on average. These counts move charge from anions to cations, so they compare only between sites with like neighbours, and to about 0.03 electron. In our tests an imbalance of under 0.2 electron followed the gradient poorly.", "Where the asymmetry is near 1, Vzz's sign and axis say little."]}, "run_times": {"this_property": ["r²SCAN single point with electric field gradients (24 atoms, 120 k-points, spin-polarised): 1.8 min on 16 vCPUs (Intel Xeon).", "r²SCAN single point (24 atoms, 120 k-points, spin-polarised): 2.6 min on 16 vCPUs (Intel Xeon).", "Together these used 70 vCPU-minutes."]}}